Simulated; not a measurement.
{"formula": "SnS2", "space_group": "Fd-3m", "property": "point defect", "of": {"defect": "P on S's site"}, "method": {"name": "r²SCAN supercell at one k-point, searched from several starting structures in PBEsol, corrected for its size, and set against HSE06's band edges", "program": "VASP 6.6.1, with our DFT code for the band edges and the permittivity, and pydefect 0.10.1 for the correction", "known_error": "Twenty-four acceptors' levels were 0.26 eV from measured ones on average, and mostly too deep; formation energies were 0.5 eV off for Schottky and Frenkel pairs, nearly all in halides, and a like calculation of neutral oxygen vacancies was 0.8 eV off."}, "notes": ["The remaining notes are on the crystal's structure and ground state.", "The gap in r²SCAN is typically 20 to 30% too narrow, by our tests."], "caution": "Some of these results are doubtful; see the notes after them.", "values": {"host_band_gap_eV": 2.08, "stable_charges": [3, 0, -1], "further_charges_may_be_stable": true, "transition_levels": [{"charges": "+3/0", "above_valence_band_eV": 1.13, "below_conduction_band_eV": 0.94}, {"charges": "0/-1", "above_valence_band_eV": 1.22, "below_conduction_band_eV": 0.86}], "formation_energy_with_fermi_level_at_valence_band_top_eV": {"+3": -1.6, "+1": 1.23, "0": 1.79, "-1": 3.01}, "formation_energy_with_fermi_level_in_mid_gap_eV": null, "growth_for_these_energies": {"favours_the_defect": "most", "chemical_potentials_from_elements_at_0_K_eV": {"P": -0.14, "S": -0.47}, "in_equilibrium_with": ["solid Sn₂S₃ from the Materials Project", "solid Sn₂P₂S₆ from the Materials Project"]}, "unpaired_electrons": {"+3": 0, "0": 1, "-1": 0}, "capture_of_a_carrier": {"charge_before": -1, "captures": "hole", "zero_phonon_line_eV": 1.22, "relaxation_energy_eV": null, "mean_phonon_energy_meV": null, "huang_rhys_factor": null, "classical_barrier_to_nonradiative_capture_eV": null, "emission_peak_if_radiative_eV": null, "emission_width_at_300_K_eV": null}}, "structure": {"origin_choice": 2, "cell": {"a": 10.44}, "sites": [["Sn", "16c", 0, 0, 0], ["S", "32e", 0.2469, 0.2469, 0.2469]], "relaxed_in": "r²SCAN", "starting_structure": "a calculated one from the Materials Project"}, "ground_state": {"method": "r²SCAN", "program": "our DFT code", "energy_above_hull_meV_per_atom": 0, "magnetic_order": "none"}, "notes_on_the_results": {"notes": ["Charges from +3 to −1 were calculated, in a supercell of 48 atoms whose images lie 10.4 Å apart. There, at one mean-value k-point, away from Γ, VASP relaxed a range of defect structures with PBEsol, and then, with r²SCAN, the best at each charge that the defect held. A relaxation stops, often at its first step in the second functional, once it is predicted to gain under 4 meV more in the first or 8 meV in the second, and that gain is counted. One that runs out of steps may have up to 50 meV left. The size correction (after Kumagai and Oba) uses a static permittivity of 12.6.", "Aligned by the mean electrostatic potential, HSE06's valence-band top lies 0.36 eV below r²SCAN's, and its conduction-band bottom 0.18 eV above r²SCAN's, whose gap is 1.54 eV with the supercell's settings. These values leave out spin–orbit coupling, which hardly changes the ground state's gap. Unless it is said below, a deep level stays put while those edges move, so its depth changes by that edge's shift.", "The level (+3/0) takes more than one electron at once (negative U), and there the charge +2 lies 0.07 eV higher with its electron self-trapped (and its self-interaction taken out) and +1 lies 0.57 eV higher.", "At a charge of −1, it has 3 Sn at 2.55 Å, where S had 3 Sn at 2.58 Å. At a charge of 0, with one unpaired electron and 53% of the atoms' spin on one P, it has 3 Sn at 2.58 Å, where S had 3 Sn at 2.58 Å. At a charge of +3, it has 2 S at 2.10 to 2.16 Å and 1 Sn at 2.47 Å, where S had 3 Sn at 2.58 Å (of which 2 Sn are now 3.04 to 4.34 Å away), and lies 1.9 Å off the site, and one Sn atom has moved 1.0 Å off its site.", "At a charge of −1 the defect can capture a hole from the valence-band top, which frees 1.22 eV. The energy that the atoms then give to phonons is uncertain, since before they move the captured carrier may lie partly in a band, so it isn't given, and nor is what follows from it. Any error in HSE06's gap passes into these energies.", "The best structure at a charge of +3 came from the search for a trapped electron, one of whose distortions stays when the electron is taken out. That search was then made again. Each of those new best structures, as PBEsol had it, was also relaxed at the charges beside its own, which gave no clearly lower state in which the defect holds its charge. Such a structure was kept in place of the first search's only if r²SCAN put it over 0.05 eV lower, both with and without the size correction and the band edges' moves. At a charge of +1 the first search and these further runs gave structures of different spins, and there r²SCAN, and not PBEsol, chose between them. As a check, the structure that traps the electron was relaxed in r²SCAN without it, at a charge of +3. It ended level with the state that is counted.", "These numbers aren't settled, and are only for information. In mid-gap the formation energy came out at 1.51 eV.", "With the Fermi level at the valence-band top, the formation energy is −0.41 eV at a charge of +2. By these runs that charge is never stable.", "With the Fermi level less than 0.54 eV above the valence-band top its energy is below zero, so it would form until it had pushed the Fermi level back.", "No charge more positive than +3 was calculated, though it may reach one, so a level may be missing, and the formation energy too high. Only the nearest neighbours are listed, so longer bonds may be left out.", "Another form of this crystal is 4 meV per atom lower, so this one may be unstable to a distortion that this supercell can't hold."]}, "run_times": {"this_property": ["Our DFT code, HSE06 single point (12 atoms, 3×3×3 k-mesh): 15 s on 16 vCPUs (AMD EPYC).", "Our DFT code, HSE06 single point with band energies (12 atoms, 3×3×3 k-mesh, bands at 1 k-point): 16 s on 16 vCPUs (AMD EPYC).", "Our DFT code, r²SCAN single point with band energies (12 atoms, 4×4×4 k-mesh, bands at 4 k-points): 7 s on 4 vCPUs (Intel Xeon 6975P-C).", "Our DFT code, r²SCAN DFPT Γ-point phonons, permittivity and Born charges with their ground state (12 atoms, 4×4×4 k-mesh, further k-points of its own for the field's response): 62 s on 4 vCPUs (Intel Xeon 6975P-C).", "pydefect, finite-size charge corrections, 40 runs: 2 to 5 s each on 4 vCPUs, summing to 1.9 min.", "Its runs, timed or not, include those on the perfect crystal, and any on an element, but not those behind its hull of competing phases."]}}